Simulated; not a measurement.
{"property": "core-level binding energies and their shifts (XPS)", "surface": "α-cristobalite SiO₂(101) with 4.9 single silanols per nm²", "species": "What this step leaves on the surface.", "step": "Co-reactant's ligand exchange, on α-cristobalite SiO₂(101) with 4.9 single silanols per nm²: first FeCp₂ binds at O–H and loses Cp as CpH; and in this step H₂O replaces the grafted group's Cp with OH, releasing CpH", "equation": "O–Fe(C₅H₅)* + H₂O → O–Fe(OH)* + CpH", "notation": "A star marks what is bound to the surface. The atoms before a grafted atom count the surface's hydrogens that its ligands have taken, and it may be bonded to more. Cp is cyclopentadienyl.", "molecules": ["FeCp₂, bis(cyclopentadienyl)iron", "H₂O, water", "CpH, cyclopentadiene"], "structure_from": "r²SCAN+rVV10 in our DFT code relaxed it, after a search with a learned potential. Nothing here shows that the step occurs, and the product may have lower forms.", "series": ["Core levels after a step on α-cristobalite SiO₂(101) with 4.9 single silanols per nm²: first M(C₅H₅)₂ binds at O–H and loses Cp as CpH; and in this step H₂O replaces the grafted group's Cp with OH, releasing CpH, changing the central atom M", "Core levels after a step on α-cristobalite SiO₂(101) with 4.9 single silanols per nm²: first FeL₂ binds at O–H and loses L as HL; and in this step H₂O replaces the grafted group's L with OH, releasing HL, changing the ligand L", "Core levels after a step on α-cristobalite SiO₂(101) with 4.9 single silanols per nm²: first FeCp₂ binds at O–H and loses Cp as CpH; and in this step HY replaces the grafted group's Cp with Y, releasing CpH, changing the molecule HY"], "slab": "The slab was cut from the bulk crystal, with two sheets of tetrahedra. Its lowest layers are held at the bulk's places, and their cut bonds are capped with H. Its top was annealed with the learned potential PET-MAD-S 1.6, and r²SCAN+rVV10 then chose among several forms. Here its cell has 65 O, 32 Si, 16 H and Fe in all, on 1.63 nm², which makes 0.61 of the added species per nm².", "definition": "A binding energy is the energy that takes one electron out of that atom's core shell, with the other electrons relaxed and the nuclei held, as in the main line of an X-ray photoelectron spectrum (XPS). It counts from the clean face's vacuum level, with the substrate's own lines held where they are on the clean face, as spectra are aligned in practice. A measured spectrum counts from the sample's Fermi level, and so lies several eV lower, so it's the distances between the lines here, the substrate's included, that compare with one. A shift is this line less the other, so that a positive one is a higher binding energy. Its initial-state part is the change in the depth of the shell's Kohn–Sham level without a hole, and its final-state part is the rest, which is negative where the hole is better screened. Satellites, multiplets and vibrations are left out.", "method": "Plane-wave PAW DFT in VASP 6.6.1, in r²SCAN, HSE06 and PBEsol, all on that one structure, with a cutoff of 450 eV, real-space projectors, Gaussian smearing of 0.05 eV, the Γ point, and the Coulomb kernel cut off across the vacuum. The PAW files are O, Si_GW, H and Fe_sv_GW. Each energy is the difference of two self-consistent total energies, with and without the hole (ΔSCF). The hole is spherical and has no spin, and the rest of the core is frozen. The runs are spin-polarised, with the total moment held at 4 μB. The electron leaves the slab. Our own classical correction turns the thin slab, with a hole in every cell, into a thick solid with one hole. It treats the hole as a charge in a layered dielectric (after Komsa and Pasquarello, Phys. Rev. Lett. 110, 095505, 2013), whose permittivity is the slab's own answer to a field in r²SCAN. With a hole the bands' fillings are held, with few or no empty bands, so VASP's warnings of too few bands and of their order are expected. The energy is minimised until a step gains under 3 meV, or for at most 21 steps (twice, if those still gain over 30), in PBEsol from the ground state's orbitals, and then in each other functional from the last one's. That aims at the state which grows out of the ground state, though where the hole pulls an empty level down, electrons can drift into it. Charges are Bader's, from critic2, and count the hole's own. They're only a rough guide to a shift, since a hole makes its atom's basin swell, and the border between two atoms of one element moves easily. So a species' gain of Bader electrons overstates what the hole draws from the slab, most of all where its atom is bonded to the surface. A bond here is a distance within about 0.4 Å of the sum of two covalent radii.", "scale": "The calculation gives only differences, so each functional is made to match one measured line of each element, which no shift depends on: Fe 2p3/2 at 706.8 eV from the Fermi level in LaFePO (as given by Kamihara et al., 2008), with HSE06 made to match r²SCAN on Fe(CO)5 gas instead; O 1s at 539.9 eV in H2O gas (as given by Ozaki et al., 2016); Si 2p3/2 at 107.1 eV in SiH4 gas (our estimate from the 107.3 eV that Ozaki et al., 2016 give for Si 2p, which we take for the doublet's centre). ", "known_errors": "Our lab check was on OH, water and small molecules on oxides, half of them on TiO₂. r²SCAN missed 14 measured shifts between two lines of one element in one sample by 0.30 eV on average, or 11% of their mean size (HSE06 by 0.31 eV and PBEsol by 0.29 eV), and by 1.1 at most, and had the right sign in 14 of the 14 of 0.2 eV or more. It missed 4 distances between lines of unlike elements by 0.34 eV on average, or 0.16% (HSE06 by 0.26 eV and PBEsol by 0.53 eV), and by 0.5 at most. That met our own marks. It had no case like this one, with such a species on this sort of substrate, so these values' errors may be larger. A transition metal's own line in a compound is less sure: r²SCAN missed 6 measured shifts of Ti, Cr, Fe and Co between gases by 0.45 eV on average, or 18% (HSE06 by 0.30 eV). The scale of Fe is set in a metallic crystal, and carries over to other materials less well. On such scales r²SCAN's binding energies of gases were off from measurements by -0.1 to +0.1 eV for Sn, -1.2 to -0.3 eV for Ti, -1.1 to -0.3 eV for Cr, +0.3 to +0.4 eV for Fe and +0.2 to +0.9 eV for Co (at most 0.3%), and no other element was tested. A distance between such a line and another element's has that error too, and shifts between like compounds should be surer. On the molecules by which we chose the PAW files, r²SCAN's shifts differed on average from those of all-electron PySCF, whose whole core relaxes, by 0.02 eV for Fe (1%; 2 molecules; 0.02 eV in the final-state part alone), 0.03 eV for O (2%; 8 molecules; 0.05 eV in the final-state part alone) and 0.18 eV for Si (7%; 6 molecules; 0.11 eV in the final-state part alone). In tests on a few insulators and semiconductors, a line moved by 0.03 eV on average and 0.16 at most with the holes twice as far apart, at the same coverage (21 holes, in PBEsol); by 0.03 eV on average and 0.10 at most with a thicker slab (9 holes, in PBEsol); by 0.01 eV on average and 0.08 at most with a finer k-mesh (15 holes, in PBEsol); by 0.03 eV on average and 0.13 at most with a cutoff of 600 eV and exact projectors (9 holes, in r²SCAN). Between our thin slabs of one compound, the distance of the substrate's own lines from each other varies by up to about 0.4 eV (0.7 in SrTiO₃). No shift of a surface species from a free molecule was checked against measurements, and such a one also has the error of the face's vacuum level. The lines are for this coverage, and include the field of the species in the other cells. In three PBEsol tests outside metals, a quarter of the coverage moved a line by 0.14 to 0.37 eV, or 14 to 27% of the species' change to the vacuum level. A line also depends on its structure: bonds 0.02 Å shorter moved one molecule's Hf 4f by 0.22 eV.", "substrate": {"about": "Its own lines are of a hole on one atom near the clean slab's middle, which is only 4 Å under its outermost atoms, moved by their initial-state shifts to the mean of that element's atoms there.", "binding_energy_eV": {"Si 2p3/2": {"r²SCAN": 108.64, "HSE06": 108.69, "PBEsol": 108.4}, "O 1s": {"r²SCAN": 537.97, "HSE06": 537.95, "PBEsol": 537.94}}, "electronic_permittivity_in_the_slab's_middle_in_r²SCAN": 2.2, "change_of_the_vacuum_level_from_the_clean_face's_in_r²SCAN_eV": -0.14}, "lines": [{"line": "Fe 2p3/2", "atom": "Fe1", "which_is": "Fe in FeHO, bonded to O, and to 2 O of the surface", "atoms_like_it_with_itself": 1, "bond_lengths_ang": {"O": [1.83], "surface O": [1.83, 2.21]}, "height_over_the_clean_face's_outermost_heavy_atom_ang": 0.4, "rerun": "One of its first runs failed, stalled or didn't settle. So r²SCAN and HSE06 were run again from r²SCAN's own ground state, and those are the values here. PBEsol's correction for the images takes the new dipole too. At first r²SCAN gave 715.76 eV.", "doubt": "Its energy was slow to settle, probably as electrons drifted into a level that the hole pulls down. So every functional's value may include some or all of that transfer, and a measured line may be split, or lie higher. The atom has a moment, so its measured line is split by the hole's spin, and this is only about the mean of those parts. The functionals differ by over 1 eV, which is far more than usual.", "binding_energy_eV": {"r²SCAN": 715.76, "HSE06": 716.67, "PBEsol": 715.23}, "shifts": [{"from": "free FeCp2's Fe bonded to 10 C", "eV": {"r²SCAN": 2.45, "HSE06": 3.02, "PBEsol": 1.97}, "initial-state_part_in_r²SCAN_eV": 1.43, "final-state_part_in_r²SCAN_eV": 1.02}], "in_r²SCAN": {"bader_charge_without_and_with_the_hole_e": [1.37, 1.56], "species'_gain_of_bader_electrons_with_the_hole": 0.55, "moment_without_and_with_the_hole_muB": [3.49, 2.87], "correction_for_the_hole's_images_already_included_eV": 2.06}}, {"line": "O 1s", "atom": "O2", "which_is": "O in FeHO, bonded to H and Fe", "atoms_like_it_with_itself": 1, "bond_lengths_ang": {"H": [0.96], "Fe": [1.83]}, "hydrogen_bonds": ["accepted from O, 1.61 Å from the H"], "height_over_the_clean_face's_outermost_heavy_atom_ang": 1.5, "binding_energy_eV": {"r²SCAN": 537.11, "HSE06": 537.04, "PBEsol": 537.2}, "shifts": [{"from": "the substrate's own line", "eV": {"r²SCAN": -0.86, "HSE06": -0.91, "PBEsol": -0.75}, "initial-state_part_in_r²SCAN_eV": -0.87, "final-state_part_in_r²SCAN_eV": 0.01}, {"from": "free H2O's O bonded to 2 H", "eV": {"r²SCAN": -2.79, "HSE06": -2.86, "PBEsol": -2.7}, "initial-state_part_in_r²SCAN_eV": -0.29, "final-state_part_in_r²SCAN_eV": -2.5}], "in_r²SCAN": {"bader_charge_without_and_with_the_hole_e": [-1.28, -0.76], "species'_gain_of_bader_electrons_with_the_hole": 0.24, "correction_for_the_hole's_images_already_included_eV": 2.18}}, {"line": "O 1s", "atom": "O3", "which_is": "surface O bonded to H and Si, and to Fe of the species", "atoms_like_it_with_itself": 1, "bond_lengths_ang": {"H": [0.97], "Si": [1.66], "species Fe": [2.21]}, "height_over_the_clean_face's_outermost_heavy_atom_ang": 0.0, "doubt": "Its energy was slow to settle, probably as electrons drifted into a level that the hole pulls down. So every functional's value may include some or all of that transfer, and a measured line may be split, or lie higher. ", "binding_energy_eV": {"r²SCAN": 539.4, "HSE06": 539.45, "PBEsol": 539.29}, "shifts": [{"from": "the substrate's own line", "eV": {"r²SCAN": 1.43, "HSE06": 1.49, "PBEsol": 1.35}, "initial-state_part_in_r²SCAN_eV": 1.11, "final-state_part_in_r²SCAN_eV": 0.32}], "in_r²SCAN": {"bader_charge_without_and_with_the_hole_e": [-1.48, null], "correction_for_the_hole's_images_already_included_eV": 2.02}}, {"line": "O 1s", "atom": "O4", "which_is": "surface O bonded to Si, and to Fe of the species", "atoms_like_it_with_itself": 1, "bond_lengths_ang": {"Si": [1.59], "species Fe": [1.83]}, "height_over_the_clean_face's_outermost_heavy_atom_ang": -0.3, "doubt": "Its energy was slow to settle, probably as electrons drifted into a level that the hole pulls down. So every functional's value may include some or all of that transfer, and a measured line may be split, or lie higher. ", "binding_energy_eV": {"r²SCAN": 536.3, "HSE06": 536.24, "PBEsol": 536.41}, "shifts": [{"from": "the substrate's own line", "eV": {"r²SCAN": -1.68, "HSE06": -1.71, "PBEsol": -1.53}, "initial-state_part_in_r²SCAN_eV": -1.21, "final-state_part_in_r²SCAN_eV": -0.47}], "in_r²SCAN": {"bader_charge_without_and_with_the_hole_e": [-1.48, -0.84], "correction_for_the_hole's_images_already_included_eV": 2.01}}], "agreement_of_the_functionals": {"shifts_whose_sign_they_agree_on": 5, "shifts_whose_sign_they_disagree_on": 0, "their_mean_span": "0.34 eV, or 18% of the shifts' mean size"}, "clean_face's_top_atoms'_binding_energies_in_r²SCAN_eV": ["O bonded to H and Si, 0.3 Å deep: 538.52", "O bonded to 2 Si, 1.3 Å deep: 538.13", "O bonded to 2 Si, 1.9 Å deep: 538.04", "O bonded to 2 Si, 2.9 Å deep: 537.98"], "structure": {"about": "In Å, with z along the outward normal. The atoms with lines are numbered, and the rest of the species and the slab's nearest atoms follow.", "cell_ang": [[12.857, 0.0, 0.0], [-2.052, 12.692, 0.0], [0.0, 0.0, 21.0]], "atoms": ["Fe1 0.00 0.00 0.00", "O2 0.16 1.51 1.02", "O3 2.03 -0.78 -0.43", "O4 -1.22 -1.15 -0.72", "H 0.82 1.72 1.67", "H 2.20 -1.73 -0.33", "Si -1.50 -1.71 -2.18", "H -1.03 2.35 0.31", "Si 2.35 -0.07 -1.89", "O 0.95 0.73 -2.14", "O -1.76 2.59 -0.33", "O -0.65 -3.07 -2.42", "O -1.03 -0.61 -3.31", "O 2.55 -1.20 -3.01", "O 3.58 0.95 -1.77", "O -3.04 -2.14 -2.48", "Si -0.22 0.78 -3.30", "O 2.47 -4.10 -0.79", "O 4.70 -2.39 -2.19"]}, "run_times": ["the ground state of a slab in VASP, in PBEsol and then r²SCAN and then HSE06, with its answer to a field (114 atoms): 6,451 s on 16 vCPUs (AMD EPYC).", "a core hole of a slab in VASP, in PBEsol and then r²SCAN and then HSE06, 4 runs (114 atoms): 2,364 to 2,958 s each on 16 vCPUs (AMD EPYC, Intel Xeon).", "a core hole of a slab in VASP, in r²SCAN and then HSE06 (114 atoms): 2,149 s on 16 vCPUs (Intel Xeon)."]}